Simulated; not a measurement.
{"formula": "CdZnO2", "space_group": "P3m1", "property": "electric field gradients and quadrupole couplings", "method": {"name": "r²SCAN", "program": "dft", "known_error": "In our tests on 74 crystals, 83 quadrupole couplings of various elements lay typically 10% from the measured ones, and within 25% four times in five, though small ones can be far off."}, "notes": ["The gradients are for atoms at rest. Vzz is the tensor's principal value of largest size. A coupling is the size of eQVzz/h, for the isotope's tabulated quadrupole moment Q (Stone, IAEA, INDC(NDS)-0833, 2021). A site's number counts its element's sites in the structure's order.", "The remaining notes are on the crystal's structure and ground state.", "The gap of an oxide of Zn, Cd, In or tetravalent Sn in r²SCAN is often half the real one."], "caution": "The crystal's structure or ground state is in some doubt; see the notes after the results.", "values": {"sites": {"Cd": {"Vzz_1e21_V_per_m2": -1.82, "asymmetry": 0.0}, "Zn": {"Vzz_1e21_V_per_m2": -1.49, "asymmetry": 0.0, "Vzz_axis": "along c (towards a neighbouring O)", "isotope": "67Zn", "quadrupole_coupling_size_MHz": 4.41, "highest_NQR_line_MHz": 1.32}, "O1": {"Vzz_1e21_V_per_m2": -0.82, "asymmetry": 0.0, "isotope": "17O", "quadrupole_coupling_size_MHz": 0.506, "highest_NQR_line_MHz": 0.152}, "O2": {"Vzz_1e21_V_per_m2": 2.87, "asymmetry": 0.0, "isotope": "17O", "quadrupole_coupling_size_MHz": 1.78, "highest_NQR_line_MHz": 0.533}}}, "structure": {"cell": {"a": 3.381, "c": 5.623}, "sites": [["Cd", "1a", 0, 0, 0], ["Zn", "1b", "1/3", "2/3", 0.4928], ["O", "1a", 0, 0, 0.391], ["O", "1b", "1/3", "2/3", 0.8371]], "relaxed_in": "r²SCAN", "starting_structure": "a calculated one from the Materials Project"}, "ground_state": {"method": "r²SCAN", "program": "dft", "energy_above_hull_meV_per_atom": 92, "magnetic_order": "none"}, "notes_on_the_results": {"notes": ["The remaining notes are on the crystal's structure and ground state.", "Another structure of this formula, one from Alexandria in space group Pna2_1, lies 51 meV per atom below the crystal."]}, "run_times": {"this_property": ["r²SCAN single point with electric field gradients (4 atoms, 847 k-points): 8 s on 4 vCPUs (AMD EPYC)."]}}